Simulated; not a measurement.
{"formula": "C8H5ClN2O", "space_group": "P2_1/c", "property": "band gap", "method": {"name": "HSE06, without phonons or spin–orbit coupling, but for the values that name the coupling", "program": "dft", "known_error": ""}, "notes": ["Coordinates of k are in the reciprocal axes of the conventional cell."], "values": {"band_gap_eV": 3.21, "gap_type": "direct", "valence_top_at": "zone-boundary point k = (0.5, 0.5, −0.5)", "conduction_bottom_at": "zone-boundary point k = (0.5, 0.5, −0.5)", "least_direct_gap_eV": 3.21, "band_gap_with_spin_orbit_eV": 3.21}, "structure": {"cell": {"a": 5.619, "b": 4.754, "c": 26.127, "beta": 91.9}, "sites": [["C", "4e", 0.0081, 0.1083, 0.3763], ["C", "4e", 0.0265, 0.2203, 0.5604], ["C", "4e", 0.043, 0.0631, 0.8064], ["C", "4e", 0.0831, 0.7327, 0.1688], ["C", "4e", 0.2015, 0.6409, 0.9637], ["C", "4e", 0.2305, 0.2011, 0.397], ["C", "4e", 0.2642, -0.0206, 0.8273], ["C", "4e", 0.3594, 0.0885, 0.8726], ["H", "4e", 0.0266, 0.468, 0.7286], ["H", "4e", 0.1231, 0.1118, 0.0417], ["H", "4e", 0.2545, 0.6619, 0.1839], ["H", "4e", 0.4729, 0.1449, 0.4591], ["H", "4e", 0.4698, 0.5167, 0.612], ["O", "4e", 0.2848, 0.7407, 0.5028], ["N", "4e", 0.1188, 0.1017, 0.6009], ["N", "4e", 0.3161, 0.0758, 0.4411], ["Cl", "4e", 0.4223, 0.7698, 0.294]], "relaxed_in": "r²SCAN+rVV10", "starting_structure": "a measured one from the Crystallography Open Database"}, "ground_state": {"method": "r²SCAN+rVV10", "program": "dft", "energy_above_hull_meV_per_atom": 277, "band_gap_eV": 2.49, "magnetic_order": "none"}, "notes_on_the_results": {"notes": ["The valence bands are as high at a point near k = (0.33, 0.43, −0.33), to within 0.01 eV.", "The conduction bands are as low at the zone-boundary point k = (0.5, 0.5, 0), to within 0.01 eV.", "Spin–orbit coupling doesn't change the gap in r²SCAN on this structure, and so is taken not to change HSE06's."]}, "run_times": {"this_property": ["HSE06 single point with band energies (68 atoms, 18 k-points, bands at 7 k-points): 66 s on 32 vCPUs (Intel Xeon).", "r²SCAN single point, 2 runs (68 atoms): 14 s (18 k-points) and 28 s (60 k-points) on 16 vCPUs (Intel Xeon).", "r²SCAN single point with band energies, 3 runs (68 atoms, 18 k-points): from 12 s (bands at 54 k-points) to 46 s (bands at 39 k-points) on 16 vCPUs, summing to 74 s.", "r²SCAN+SOC single point with band energies (68 atoms, 18 k-points, with a search for the band edges over many further k-points): 55 s on 16 vCPUs (Intel Xeon).", "Together these used 81 vCPU-minutes.", "Of these, the runs added for a study of the band edges with spin–orbit coupling (methods run: r²SCAN, r²SCAN+SOC) used 46 vCPU-minutes.", "A calculation may also rest on runs that weren't added for it."]}}